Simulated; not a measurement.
{"formula": "KFe2Cl6", "space_group": "P-1", "property": "refractive index and optical absorption", "method": {"name": "r²SCAN+U+rVV10 by independent particles, moved to HSE06's gap, without excitons, local fields, phonons or spin–orbit coupling", "program": "dft", "known_error": "We have no test on magnets, and in our tests on 54 other crystals with direct gaps over 1.2 eV, it missed the refractive index measured below the gap by 3% on average."}, "notes": ["In a magnet one shift for all transitions is crude, and those within an ion's own shell, which colour many such crystals, are missing.", "The onsets share the error of HSE06's gap. In our tests on 44 magnetic insulators of 3d metals, HSE06 missed the measured gap, mostly an edge of absorption, by 0.7 eV on average, and was usually too wide.", "The remaining notes are on the crystal's structure and ground state.", "In our tests on five chlorides and bromides, the gap in r²SCAN with a U was up to 1.5 eV too narrow.", "r²SCAN+U+rVV10 can choose the wrong magnetic order, or give one to a crystal that really has none.", "With a U, an order of the d orbitals can distort a crystal far more than it really does."], "caution": "The crystal's structure or ground state is in some doubt; see the notes after the results.", "structure": {"cell": {"a": 5.745, "b": 8.898, "c": 9.522, "alpha": 81.73, "beta": 88.27, "gamma": 76.02}, "sites": [["K", "2i", 0.2468, 0.0736, 0.2807], ["Fe", "2i", 0.0333, 0.3328, 0.6336], ["Fe", "2i", 0.4942, 0.6629, 0.095], ["Cl", "2i", 0.0209, 0.6032, 0.6252], ["Cl", "2i", 0.1243, 0.3171, 0.8975], ["Cl", "2i", 0.2067, 0.0704, 0.6247], ["Cl", "2i", 0.2816, 0.8986, 0.0092], ["Cl", "2i", 0.388, 0.6842, 0.3347], ["Cl", "2i", 0.4795, 0.3989, 0.1472]], "relaxed_in": "r²SCAN+U+rVV10 (U = 2.5 eV on Fe)", "starting_structure": "a calculated one from the Alexandria database"}, "values": {"refractive_index_at_long_wavelengths": 1.86, "electronic_permittivity": 3.47, "refractive_index_at_589_nm": 1.98, "refractive_index_at_589_nm_by_polarisation": {"at 45° from c": 1.87, "at 17° from b": 2.01, "at 43° from a": 2.07}, "birefringence_at_long_wavelengths": 0.063, "birefringence_at_589_nm": 0.208, "abbe_number": null, "onset_of_direct_absorption_at_1_per_μm_eV": 1.9, "onset_above_band_gap_eV": 0.12, "onset_of_direct_absorption_at_10_per_μm_eV": 3.1, "direct_absorption_at_589_nm_per_μm": 0.81, "efficiency_of_an_ideal_solar_cell_0.5_μm_thick_by_direct_absorption_percent": 20.8}, "ground_state": {"method": "r²SCAN+U+rVV10", "program": "dft", "energy_above_hull_meV_per_atom": 61, "magnetic_order": "antiferromagnetic"}, "notes_on_the_results": {"notes": ["Every transition is moved up by 0.47 eV, which makes the least direct gap 1.79 eV, as in HSE06. That is also its band gap, to within 0.02 eV.", "The transition across r²SCAN+U+rVV10's least direct gap is forbidden or nearly so: its Kane energy 2|p|²/m is under 0.01 eV. No transition at that point up to 3.0 eV higher has a mean Kane energy of 1 eV.", "Some polarisation reaches 1 per μm at 1.79 eV, and at 2.43 eV all of them do, a spread of 0.64 eV. The first polarisation lies at 40° from c and the last nearly perpendicular to the ac plane, 81° apart. In between, the strongest absorption falls back to 0.52 per μm, at 1.87 eV.", "Up to 9 eV, the mean ε₂, smoothed by 0.1 eV, has peaks of 0.71 at 2.4 eV, 1.6 at 3.4 eV, 1.4 at 5.9 eV and 1.2 at 6.9 eV.", "Light of 589 nm lies above the direct gap, so the index there is the real part of a complex one, which we haven't tested and which can change fast with the wavelength. The mean index doesn't rise from 656 nm to 486, where it is 2.04 and 1.98, so it has no Abbe number.", "Sunlight (AM1.5G) offers 20.2 mA/cm² above the band gap of 1.78 eV, of which a film 500 nm thick on a mirror, with no reflection at its front, absorbs 15.3. With only the radiative loss of a perfect absorber with that gap, a film's efficiency would be 20.8%.", "The remaining notes are on the crystal's structure and ground state.", "The crystal's relaxation began in space group C2/c with 18 atoms in the primitive cell, and didn't keep that symmetry.", "Against the structure on which the magnetic orders were first compared, the lowest one's relaxation strains the crystal by up to 8.9% and shifts atoms by up to 1.27 Å."]}, "run_times": {"this_property": ["HSE06 single point with band energies, 2 runs (36 atoms, 8 k-points, bands at 4 k-points, spin-polarised): 56 to 69 s each on 32 vCPUs (AMD EPYC).", "PBEsol+U single point, 2 runs (36 atoms, 4 k-points, spin-polarised): 38 to 39 s each on 4 vCPUs (Intel Xeon).", "PBEsol+U search for the lowest filling of the orbitals (36 atoms, 4 k-points, spin-polarised, light settings): 10 min on 4 vCPUs (Intel Xeon).", "r²SCAN+U+rVV10 single point with independent-particle optics (36 atoms, 80 k-points, 374 bands, k·p interpolation between the k-points, spin-polarised): 7.0 min on 16 vCPUs (AMD EPYC).", "r²SCAN+U+rVV10 single point with independent-particle optics (36 atoms, 80 k-points, 1 k-point for the optics, 94 empty bands, spin-polarised): 6.1 min on 16 vCPUs (AMD EPYC).", "Together these used 5.4 vCPU-hours."]}}